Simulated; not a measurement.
{"formula": "SrPd2F11", "space_group": "I4/mcm", "property": "band gap", "method": {"name": "HSE06, without phonons or spin–orbit coupling", "program": "dft", "known_error": "We have no test on such magnets, and in our tests on 44 magnetic insulators of 3d metals HSE06 missed the measured gap by 0.7 eV on average."}, "notes": ["The least direct gap is taken within one spin.", "Coordinates of k are in the reciprocal axes of the conventional cell.", "The remaining notes are on the crystal's structure and ground state.", "Without a U, r²SCAN can turn an insulating oxide or halide with moments into a metal.", "r²SCAN can give a metal moments that are too large, or that the real one lacks, and can choose the wrong order."], "caution": "The crystal's structure or ground state is in some doubt; see the notes after the results.", "values": {"band_gap_eV": 0.17, "gap_type": "indirect", "valence_top_at": "Γ", "conduction_bottom_at": "zone-boundary point k = (0, 0, 1)", "least_direct_gap_eV": 0.21, "least_direct_gap_at": "zone-boundary point k = (0, 0, 1)", "sizes_of_the_largest_moments_within_atomic_spheres_μB": {"Pd": 0.2, "F": 0.11}}, "structure": {"cell": {"a": 8.934, "c": 10.621}, "sites": [["Sr", "4a", 0, 0, 0.25], ["Pd", "8h", 0.158, 0.658, 0], ["F", "4d", 0, 0.5, 0], ["F", "8h", 0.3025, 0.8025, 0], ["F", "32m", 0.0544, 0.2336, 0.3738]], "relaxed_in": "r²SCAN", "starting_structure": "a calculated one from the Alexandria database"}, "ground_state": {"method": "r²SCAN", "program": "dft", "energy_above_hull_meV_per_atom": 32, "band_gap_eV": 0.0, "magnetic_order": "ferromagnetic", "kind_of_order_is_decided_in_this_method": false}, "notes_on_the_results": {"notes": ["Both edges belong to the minority spin.", "The remaining notes are on the crystal's structure and ground state.", "The magnetic order is undecided, since the lowest states are too close to rank with confidence.", "The ground state's Fermi level lies about 0.1 eV below a gap of about 1.6 eV, with 2 holes between them for every 28 atoms."]}, "run_times": {"this_property": ["HSE06 single point with band energies, 2 runs (28 atoms, 45 k-points, spin-polarised): 79 s (bands at 3 k-points) and 83 s (bands at 9 k-points) on 32 vCPUs (AMD EPYC).", "PBEsol+U single point (28 atoms, 2×2×2 k-mesh, spin-polarised): 12 s on 4 vCPUs (AMD EPYC).", "HSE06 single point (28 atoms, 45 k-points, spin-polarised): 50 s on 16 vCPUs (AMD EPYC).", "Together these used 1.7 vCPU-hours."]}}